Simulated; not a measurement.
{"formula": "MnRu5Ga6", "space_group": "Immm", "property": "magnetic ground state among collinear orders", "method": {"name": "r²SCAN", "program": "dft", "known_error": "On metals of V to Ni other than oxides and halides in our tests, it told rightly whether a magnet has a net moment or is an antiferromagnet in 82 of 96, made strong magnets' net moments 14% too large on average, and gave moments to 13 of 22 that have no magnetic order. Its competing phases and elements may have used any of our builds. Put on one zero, their energies agreed within 0.13 meV per atom in nine of ten, but about one magnetic run in fifty ended in another state."}, "notes": ["The moments are spins alone, and a site's is that within a sphere whose radius is about 0.4 of its atom's shortest bond.", "A label such as Ru2 counts that element's sites, in the structure's order.", "Plain r²SCAN's moments in the antiferromagnetic metals that we tested were about right where the measured ones are large, but 1 to 2 μB too high where those are about 2 μB or less. Plain r²SCAN also gives moments, small or large, to many metals that have no magnetic order."], "caution": "Some of these results are doubtful; see the notes after them.", "structure": {"cell": {"a": 4.229, "b": 6.078, "c": 12.718}, "sites": [["Mn", "2a", 0, 0, 0], ["Ru", "2d", 0.5, 0, 0.5], ["Ru", "4i", 0, 0, 0.3304], ["Ru", "4j", 0.5, 0, 0.1507], ["Ga", "4h", 0, 0.2293, 0.5], ["Ga", "8l", 0, 0.2598, 0.1726]], "relaxed_in": "r²SCAN", "starting_structure": "a calculated one from the Alexandria database"}, "values": {"magnetic_order": "antiferromagnetic", "kind_of_order_is_decided_in_this_method": true, "net_moment_μB_per_formula_unit": 0.0, "site_moments_μB": {"Mn": [3.68, -3.68], "Ru2": [0.06, -0.06]}, "list_of_orders": [{"order": "the ground state's order (spins opposed in all of the Mn–Mn pairs at 4.22 Å, all at 6.07 Å, half at 7.36 Å and none at 7.40 Å)", "energy_meV_per_magnetic_atom": -118}, {"order": "spins opposed in none of the Mn–Mn pairs at 4.22 Å, all at 6.07 Å, half at 7.36 Å and all at 7.40 Å", "energy_meV_per_magnetic_atom": -109}, {"order": "spins opposed in none of the Mn–Mn pairs at 4.22 Å, none at 6.07 Å, all at 7.36 Å and none at 7.40 Å", "energy_meV_per_magnetic_atom": -0.4}, {"order": "parallel spins", "energy_meV_per_magnetic_atom": 0}]}, "ground_state": {"method": "r²SCAN", "program": "dft", "energy_above_hull_meV_per_atom": 11}, "notes_on_the_results": {"notes": ["By their coarse meshes of k-points, the list's energies can be several meV off.", "Spins are opposed in all of the Mn–Mn pairs at 4.23 Å and in all at 6.08 Å. The spins form alternating (110) layers, 3.5 Å apart.", "This is the lowest state found from five collinear starts. The list's distances and energies, per Mn, are from rougher runs with fewer k-points, on the structure relaxed from parallel spins. With the two compared states relaxed and with the full k-points, this state lies 117 meV per Mn below parallel spins. The list leaves out further states, from +9.6 up."]}}